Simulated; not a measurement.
{"formula": "GdAu2Zn3", "space_group": "P6/mmm", "property": "Bader charges", "method": {"name": "r²SCAN, with Bader's analysis of the density", "program": "our DFT code", "known_error": "In our tests on over 100 crystals, our DFT code's and VASP's mean charges of an element differed by 0.01 e in the median, and by about 0.3 e at most, in perchlorates, where our DFT code's match a calculation with all the electrons."}, "notes": ["A Bader charge is not an oxidation state: in a salt it's usually smaller, and in an alloy it also counts how the atoms share the space.", "Our own script averages the atoms' charges, and gives any maximum of the density on a bond between two like atoms of a non-metal or metalloid to those atoms.", "Electrons between the atoms, as in an electride, count as an atom's unless the density has a maximum there.", "The values leave out spin–orbit coupling.", "The remaining notes are on the crystal's structure and ground state.", "r²SCAN can choose the wrong magnetic order in a metal."], "caution": "The crystal's structure or ground state is in some doubt; see the notes after the results.", "structure": {"cell": {"a": 5.331, "c": 4.419}, "sites": [["Gd", "1a", 0, 0, 0], ["Au", "2c", "1/3", "2/3", 0], ["Zn", "3g", 0.5, 0, 0.5]], "relaxed_in": "r²SCAN", "starting_structure": "a calculated one from the Open Quantum Materials Database"}, "values": {"mean_charges_e": {"Gd": 1.63, "Au": -0.97, "Zn": 0.1}, "mean_basin_volumes_Å3": {"Gd": 18.5, "Au": 21.9, "Zn": 15.5}}, "ground_state": {"method": "r²SCAN", "program": "our DFT code", "energy_above_hull_meV_per_atom": 0, "magnetic_order": "ferromagnetic", "kind_of_order_is_decided_in_this_method": false}, "notes_on_the_results": {"notes": ["The remaining notes are on the crystal's structure and ground state.", "The magnetic order is undecided, since the lowest states are too close to rank with confidence."]}, "run_times": {"this_property": ["Our DFT code, r²SCAN single point with Bader charges (6 atoms, 1,200 k-points, spin-polarised): 1.9 min on 4 vCPUs (Intel Xeon)."]}}